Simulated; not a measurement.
{"formula": "C13H16O5", "space_group": "C2", "property": "effective masses", "method": {"name": "r²SCAN+rVV10 without spin–orbit coupling or phonons, as the bare bands' conductivity masses, averaged over each edge's carriers at 300 K", "program": "The DFT code and BoltzTraP2 26.3.1"}, "notes": ["A carrier's mass is the harmonic mean over directions.", "The distance to the next band is the least at one k-point, among the states within 0.1 eV of the edge.", "A density-of-states mass gives the effective density of states at 300 K, and can lie under the conductivity mass where a band isn't parabolic.", "Values are capped at 50 mₑ. A heavier mass is only rough, and the interpolation's noise can make it far too light.", "Coordinates of k are in the reciprocal axes of the conventional cell.", "The remaining notes are on the crystal's structure and ground state.", "In a crystal of molecules, the gap in r²SCAN+rVV10 was typically 35 to 45% narrower than by G₀W₀ in our tests."], "structure": {"cell": {"a": 11.769, "b": 5.583, "c": 17.602, "beta": 101.11}, "sites": [["C", "4c", 0.0111, 0, 0.3865], ["C", "4c", 0.0285, 0.8021, 0.7242], ["C", "4c", 0.0535, 0.5185, 0.9098], ["C", "4c", 0.0946, 0.6752, 0.6694], ["C", "4c", 0.093, 0.7048, 0.2789], ["C", "4c", 0.1024, 0.3625, 0.8635], ["C", "4c", 0.1153, 0.7174, 0.9429], ["C", "4c", 0.1392, 0.9355, 0.4052], ["C", "4c", 0.1646, 0.7076, 0.3621], ["C", "4c", 0.214, 0.4033, 0.8501], ["C", "4c", 0.2239, 0.1005, 0.1154], ["C", "4c", 0.2269, 0.7569, 0.9306], ["C", "4c", 0.235, 0.736, 0.201], ["H", "4c", 0.0076, 0.1577, 0.5812], ["H", "4c", 0.0334, 0.4867, 0.0803], ["H", "4c", 0.0529, 0.211, 0.8361], ["H", "4c", 0.0708, 0.4872, 0.6604], ["H", "4c", 0.0756, 0.8101, 0.7839], ["H", "4c", 0.0777, 0.8421, 0.9782], ["H", "4c", 0.0873, 0.518, 0.2587], ["H", "4c", 0.1268, 0.8243, 0.5106], ["H", "4c", 0.1374, 0.1312, 0.1261], ["H", "4c", 0.1881, 0.6939, 0.6892], ["H", "4c", 0.1842, 0.0874, 0.3854], ["H", "4c", 0.1966, 0.4781, 0.4467], ["H", "4c", 0.1969, 0.1768, 0.7512], ["H", "4c", 0.201, 0.5746, 0.1684], ["H", "4c", 0.2249, 0.4106, 0.0428], ["H", "4c", 0.2429, 0.2075, 0.6409], ["O", "4c", 0.0207, 0.0422, 0.6935], ["O", "4c", 0.0604, 0.8055, 0.5979], ["O", "4c", 0.1374, 0.4978, 0.3996], ["O", "4c", 0.1439, 0.8521, 0.2288], ["O", "4c", 0.1798, 0.9163, 0.4858]], "relaxed_in": "r²SCAN+rVV10", "starting_structure": "a measured one from the Crystallography Open Database"}, "values": {"electron_mass_mₑ": 4.5, "electron_masses_by_direction_mₑ": {"along b": 1.7, "along a": 11, "normal to the ab plane": "over 50"}, "electron_density_of_states_mass_mₑ": 6.0, "effective_density_of_conduction_states_at_300_K_per_cm3": 3.7e+20, "conduction_bottom_at": "zone-boundary point k = (0.5, 0.5, −0.5)", "distance_to_the_next_conduction_band_eV": 0.1, "hole_mass_mₑ": 8.9, "hole_masses_by_direction_mₑ": {"along b": 3.4, "along a": 28, "normal to the ab plane": "over 50"}, "hole_density_of_states_mass_mₑ": 7.3, "effective_density_of_valence_states_at_300_K_per_cm3": 4.9e+20, "valence_top_at": "zone-boundary point k = (1, 0, 0)", "distance_to_the_next_valence_band_eV": 0.08}, "ground_state": {"method": "r²SCAN+rVV10", "program": "dft", "energy_above_hull_meV_per_atom": 227, "magnetic_order": "none"}, "notes_on_the_results": {"notes": ["Electrons, whose edge lies at the zone-boundary point k = (0.5, 0.5, −0.5): 1.71 mₑ along b, 11.4 along a and over 18000 normal to the ab plane, with a harmonic mean of 4.45. Their density-of-states mass, with all bands and valleys, is 5.96 mₑ. At the edge's own wavevector, the next band lies 0.21 eV higher. Among the states within 0.1 eV of the edge, that vertical distance falls to about 0.10 eV.", "Holes, whose edge lies at the zone-boundary point k = (1, 0, 0): 3.36 mₑ along b, 28.0 along a and 570 normal to the ab plane, with a harmonic mean of 8.95. Their density-of-states mass, with all bands and valleys, is 7.28 mₑ. At the edge's own wavevector, the next band lies 0.11 eV lower. Among the states within 0.1 eV of the edge, that vertical distance falls to about 0.08 eV.", "The remaining notes are on the crystal's structure and ground state.", "Its volume ends 7% smaller than in the measured structure from which it began. The calculation leaves out thermal and zero-point expansion."], "on_the_method": {"known_error": "We have no test on crystals of molecules or on bands as narrow as its electrons' and holes', whose masses depend strongly on the functional, and whose real carriers often hop as small polarons."}}, "run_times": {"this_property": ["r²SCAN+rVV10 single point with band energies, 6 runs (68 atoms, 15 k-points): from 16 s (bands at 1 k-point) to 5.8 min (bands at 320 k-points) on 16 vCPUs (Intel Xeon), summing to 17 min.", "BoltzTraP2, band interpolation and Boltzmann transport (68 atoms, 8 bands, 321 irreducible k-points): 3 s on 4 vCPUs (AMD EPYC).", "Together these used 4.6 vCPU-hours."]}}